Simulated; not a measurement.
{"formula": "BaNi2N4", "space_group": "Cmmm", "property": "relaxed structure and formation energy", "method": {"name": "r²SCAN", "program": "dft", "known_error": "On compounds other than oxides and halides in our tests, it missed measured formation enthalpies by 0.06 eV per atom and volumes by 1.6% on average. Its competing phases and elements may have used any of our builds. Put on one zero, their energies agreed within 0.13 meV per atom in nine of ten, but about one magnetic run in fifty ended in another state."}, "notes": ["A learned potential took the relaxation's first steps, and DFT finished it. No distortion of lower symmetry was looked for, except any that an order of spins or orbitals brings, so the crystal may be unstable against one.", "The hull is built from a list of measured and predicted phases of these elements, in the same method. Most of those were relaxed by a learned potential and then loosely by DFT, which in a few left the potential's cell as it was.", "In our tests the cohesive energies of 22 transition metals missed by 0.4 eV per atom on average, and a compound carries its elements' errors in proportion.", "The states at the Fermi level are averaged over about 0.1 eV.", "The formation energy is relative to bcc Ba, ferromagnetic fcc Ni and N₂ molecules.", "Our list of phases has no other structure of this formula, so none was compared."], "values": {"formation_energy_eV_per_atom": -0.271, "energy_above_hull_meV_per_atom": 25, "cohesive_energy_eV_per_atom": 4.63, "band_gap_eV": 0.0, "states_at_fermi_level_per_eV_per_atom": 0.19, "unenhanced_sommerfeld_coefficient_mJ_per_K2_per_mol_of_atoms": 0.46, "density_g_per_cm3": 4.95, "volume_Å3_per_atom": 14.89, "magnetic_order": "none", "dimensions_of_bonding": 3, "is_polar": false, "nearest_neighbours_Å": {"N–N": 1.19, "Ni–N": 1.72, "Ba–N": 2.95}, "neighbours": {"Ba": "12 N (8 at 2.95 and 4 at 3.15 Å)", "Ni": "2 N at 1.72 Å (165° apart) and 2 Ni at 2.65 Å", "N": "1 N at 1.19 Å, 1 Ni at 1.72 Å (N–N–Ni 172°) and 3 Ba (2 at 2.95 and 1 at 3.15 Å)"}, "shortest_distances_of_other_pairs_Å": {"Ba–Ni": 3.68}, "lowest_mixture_of_other_formulas": [{"formula": "BaN2", "space_group": "C2/c", "share_of_atoms": 0.429, "formation_energy_eV_per_atom": -0.68, "structure_is_from": "the Materials Project"}, {"formula": "N2", "space_group": "Pa-3", "share_of_atoms": 0.286, "formation_energy_eV_per_atom": -0.016, "structure_is_from": "the Materials Project"}, {"formula": "Ni", "share_of_atoms": 0.286}], "energy_above_that_mixture_meV_per_atom": 25}, "structure": {"cell": {"a": 4.853, "b": 9.332, "c": 4.602}, "sites": [["Ba", "2a", 0, 0, 0], ["Ni", "4j", 0, 0.3077, 0.5], ["N", "8n", 0, 0.332, 0.1289]], "relaxed_in": "r²SCAN", "before_relaxation": {"source": "a calculated one from the Alexandria database", "space_group": "Cmmm", "cell": {"a": 4.92, "b": 9.425, "c": 4.642}, "sites": [["Ba", "2a", 0, 0, 0], ["Ni", "4j", 0, 0.3087, 0.5], ["N", "8n", 0, 0.3328, 0.129]]}}, "notes_on_the_results": {"notes": ["Through its 12 N, Ba shares faces with 6 Ba. That count leaves out Ni.", "No lower state came from starting with parallel or opposed spins."]}, "run_times": {"relaxation_and_ground_state": ["The learned potential PET-OMat, first guess at the structure, which DFT may not use (7 atoms): 7 s on 4 vCPUs (AMD EPYC).", "r²SCAN single point, 11 runs: from 7 s (7 atoms, 336 k-points, light settings) to 20 s (14 atoms, 160 k-points, spin-polarised, light settings) on 4 vCPUs (AMD EPYC), summing to 2.4 min.", "r²SCAN relaxation (7 atoms, 360 k-points, 8 steps): 9 s on 16 vCPUs (AMD EPYC).", "r²SCAN single point with band energies (7 atoms, 432 k-points, bands at 342 k-points): 7 s on 16 vCPUs (AMD EPYC).", "Together these used 14 vCPU-minutes."]}}